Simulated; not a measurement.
{"formula": "Sc6FeSb2", "space_group": "P-62m", "property": "a calculation that gave no result", "of": {"calculation": "small strains"}, "method": {"name": "small strains, for the crystal as relaxed in r²SCAN", "program": "The DFT code for the ground state"}, "notes": ["The remaining notes are on the crystal's structure and ground state.", "r²SCAN puts the magnetic metals Cr, Fe and Co too low in energy beside many of their compounds, so one that has been made can seem unstable, most of all where that element is among its competing phases.", "r²SCAN can give a metal moments that are too large, or that the real one lacks, and can choose the wrong order."], "structure": {"cell": {"a": 7.645, "c": 3.948}, "sites": [["Sc", "3f", 0.3917, 0, 0], ["Sc", "3g", 0.7637, 0, 0.5], ["Fe", "1a", 0, 0, 0], ["Sb", "2d", "1/3", "2/3", 0.5]], "relaxed_in": "r²SCAN", "starting_structure": "a measured one from the Crystallography Open Database"}, "ground_state": {"method": "r²SCAN", "program": "dft", "energy_above_hull_meV_per_atom": 19, "magnetic_order": "ferromagnetic"}, "notes_on_the_results": {"notes": ["A strained cell's electrons did not reach self-consistency."]}, "run_times": {"this_calculation": ["r²SCAN relaxation in a fixed cell for the elastic constants, 2 runs (9 atoms, 960 k-points, spin-polarised, 3 steps): 99 s to 1.8 min each on 16 vCPUs (AMD EPYC).", "r²SCAN relaxation in a fixed cell for the elastic constants, with its SCF unconverged, 4 runs (9 atoms, 960 k-points, spin-polarised): 9.4 to 21 min each on 16 vCPUs (AMD EPYC), summing to 59 min.", "Together these used 17 vCPU-hours."]}}